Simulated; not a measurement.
{"material": "amorphous SiO₂/largely crystalline HfO₂ with an oxide layer of 50% Al and 50% Ti, at 3.6×10¹⁴ cations/cm²", "family": "thinner and thicker dipole layers between amorphous silica and largely crystalline hafnia", "design": {"dopant": "Al", "codopant": "Ti", "share": 50, "cations": 4}, "added_cations_1e14_per_cm2": {"Al": 1.81, "Ti": 1.81}, "method": "Learned potentials made this structure. NEP89 quenched the two films, and PET-MAD relaxed them, and then, with every mass set to 25 u, melted the middle of the stack at 5000 K, held it at 3200 K for 4.5 ps, cooled it to 1400 K in 9 ps and then to 100 K, and relaxed it. r²SCAN at 500 eV (PAW, Γ point, dipole correction) then relaxed it for up to 12 steps, towards 0.12 eV/Å. Atoms tagged 0 stayed where the potentials put them, and those tagged 2 moved as one body. The undoped stacks' and crystalline oxides' values were calculated beforehand in the DFT code, with the same PAW files. A threshold shift is the vacuum step of a blank, which is the same stack with a layer of HfO₂, less this stack's. The blank's layer has as many cations as this one. What HSE06 adds to the blank is taken from a blank with eight. No cell was tested for whether bonds still join the silica to the hafnia.", "check_against_measurements": "At this dose the method failed its check. With La, Al and Y, mean shifts from the blank were 0.165 V off, where predicting no shift gives 0.166, though the three came out in the measured order. From the stack with no layer, which wasn't the check's zero, they were 0.05 V off. The measured values were interpolated or scaled from other doses, and the other elements and quantities are unchecked at this one. Measured with Al alone, in other stacks: +40 mV for each 10¹⁴/cm² (Suarez-Segovia et al., IEEE Electron Device Letters), and +0.12 V for 0.56 nm of its oxide (Zheng et al., IEEE Transactions on Electron Devices, 2022). Measured with Ti alone, in other stacks: about +0.25 V for 1 nm of its oxide (Maeng et al., Applied Physics Letters 96, 082905, 2010).", "limits": "There is no silicon channel, gate metal or fixed charge, and the layer was put at the interface by hand. The potentials have no explicit long-range electrostatics. PET-MAD's energies favour large dipoles more than r²SCAN's do, so it probably exaggerates differences between layers. The slab's free faces can set its gap. The melt's height is fixed by an assumed volume for each oxide, which the added thickness mostly repeats.", "note": "This is one small glass. Its step scatters from glass to glass by 0.6 to 1.2 V, depending on the layer, so only the mean of many is a prediction. A state's shares are as the DFT code divides it among the atoms, and another division would give other shares.", "zero_of_the_shifts": "The blank only adds HfO₂ to HfO₂, which should shift nothing, yet its vacuum step lies 0.21 ± 0.05 V from that of the stack with no layer, for an unknown cause. So the zero of these shifts is unsure by about that much, and those from the blank were mostly more negative than the measured ones.", "threshold_shift_of_all_cells_V": {"mean": 0.027, "standard_error": 0.071, "cells": 127, "mean_from_the_stack_with_no_layer": 0.244}, "r2SCAN": {"vacuum_step_hafnia_less_silica_eV": -1.379, "slab_gap_eV": 3.1, "highest_filled_state_shares": {"Si": 0.0, "O": 0.95, "Hf": 0.05, "Ti": 0.0, "Al": 0.0}, "lowest_empty_state_shares": {"Si": 0.0, "O": 0.19, "Hf": 0.04, "Ti": 0.77, "Al": 0.0}, "threshold_shift_V": -0.222, "largest_force_left_eV_per_angstrom": 0.265, "dopants": {"Al": {"effective_coordination_number": 4.25, "oxygen_bond_angstrom": 1.813, "share_of_its_oxygens_on_Si": 0.11, "share_of_its_oxygens_on_Hf": 0.89}, "Ti": {"effective_coordination_number": 4.58, "oxygen_bond_angstrom": 1.882, "share_of_its_oxygens_on_Si": 0.6, "share_of_its_oxygens_on_Hf": 0.8}}, "Si_O_Si_bridges": 42, "oxygens_on_one_Si": 13, "O_O_bonds": 0}, "structure_from_the_learned_potentials": {"cell_angstrom": [10.5, 10.5, 28.0], "elements": "Si Si O O Si O O Si O Si Si Si O O O O Si Si O O O O Si O O O O O Si O Si O O O O O Si O Si O Si O O O O O O O O O Si O Si Si Si Si O Si O O O O O Si Si O O O O O O Si O O O O O O Hf O O O O O Hf O O Hf O Hf O O Hf O O O Hf Hf O Hf Hf O O Hf O O O O Hf Hf O Hf Hf Hf O O O O Hf O O O O O O O Hf O Hf Hf O O Hf O O O O Hf Hf Hf O Hf O O Ti Al O Ti O Al O O O O O", "tags": "10011110111001011101001010100101101010011100011111101000111000010011101011221221211222222111112112122221121222212121111222111111212221212121112211111111111", "positions_angstrom": [[8.005, 6.194, 14.03], [10.06, 7.42, 6.562], [2.42, 7.739, 7.7], [3.803, 8.062, 10.031], [1.161, 1.19, 12.121], [0.733, 3.576, 9.676], [6.506, 4.781, 10.694], [6.4, 3.985, 7.108], [7.266, 1.007, 11.357], [3.923, 8.479, 14.005], [6.23, 7.531, 15.95], [7.18, 6.887, 6.256], [9.618, 8.591, 7.614], [7.23, 4.825, 14.483], [2.889, 2.609, 8.624], [0.642, 9.353, 10.047], [10.428, 3.761, 11.059], [7.835, 4.795, 9.8], [6.654, 5.325, 6.166], [0.382, 4.992, 12.014], [2.307, 5.9, 5.905], [6.117, 7.909, 5.525], [5.252, 4.17, 11.465], [0.992, 3.598, 7.099], [4.124, 4.073, 10.306], [8.722, 7.001, 5.696], [0.874, 7.759, 12.259], [6.251, 1.048, 8.672], [8.091, 9.01, 7.979], [4.73, 5.218, 12.595], [3.432, 8.661, 8.551], [2.041, 0.879, 10.797], [5.664, 2.81, 12.26], [0.709, 1.144, 8.546], [9.55, 5.699, 14.405], [4.889, 4.062, 7.678], [7.961, 7.307, 11.135], [2.571, 5.163, 8.379], [4.986, 8.916, 6.15], [4.577, 8.543, 12.545], [1.535, 0.093, 9.474], [0.33, 10.308, 12.481], [0.806, 8.001, 5.658], [0.138, 6.085, 7.323], [6.625, 2.439, 6.527], [8.001, 6.383, 12.457], [4.519, 7.673, 17.96], [8.885, 3.846, 10.561], [4.563, 0.265, 17.495], [8.398, 6.334, 9.902], [5.024, 8.545, 11.013], [2.778, 10.134, 8.543], [0.085, 8.967, 11.542], [1.266, 2.675, 8.433], [3.678, 4.028, 8.745], [6.469, 0.862, 7.048], [2.203, 4.722, 14.075], [6.823, 1.769, 12.773], [0.15, 3.298, 15.002], [7.447, 4.266, 8.308], [7.717, 10.283, 6.991], [4.834, 8.659, 7.756], [3.55, 8.438, 5.464], [6.7, 0.235, 10.023], [1.484, 5.181, 7.153], [7.299, 7.582, 7.741], [0.076, 2.359, 11.872], [7.785, 9.631, 9.452], [3.076, 7.061, 14.052], [5.354, 0.035, 6.123], [5.334, 10.052, 10.536], [2.321, 7.546, 6.086], [5.138, 6.182, 15.585], [8.143, 2.535, 13.429], [3.474, 4.24, 22.485], [5.919, 7.734, 22.533], [7.334, 0.782, 18.974], [6.238, 5.982, 20.721], [7.355, 0.734, 21.001], [10.288, 5.616, 17.723], [3.518, 5.979, 20.525], [2.142, 5.694, 16.918], [9.596, 8.071, 17.701], [8.772, 9.482, 20.524], [7.356, 4.234, 21.007], [8.726, 7.735, 22.482], [3.472, 0.735, 22.476], [2.107, 7.732, 21.003], [5.914, 0.73, 22.526], [2.05, 2.81, 14.81], [4.395, 3.78, 15.094], [9.839, 0.449, 18.308], [8.25, 9.552, 18.206], [0.768, 7.926, 15.192], [8.72, 0.736, 22.477], [5.704, 2.302, 16.896], [0.86, 7.397, 17.158], [10.02, 5.982, 22.11], [7.48, 7.786, 19.003], [2.107, 4.234, 21.007], [4.772, 9.48, 22.104], [6.237, 2.484, 20.719], [0.992, 9.483, 20.723], [0.905, 6.258, 13.505], [2.28, 4.242, 18.952], [5.918, 4.229, 22.536], [7.39, 7.478, 14.748], [8.766, 2.488, 20.525], [4.769, 5.981, 22.112], [2.104, 0.734, 21.005], [3.517, 2.49, 20.526], [8.429, 6.117, 18.383], [7.359, 7.732, 21.006], [4.044, 2.336, 18.158], [0.988, 5.982, 20.716], [0.02, 2.872, 17.804], [6.261, 0.876, 14.043], [8.086, 3.367, 16.32], [8.498, 2.264, 18.126], [8.724, 4.24, 22.482], [3.52, 9.48, 20.52], [0.987, 2.483, 20.715], [2.478, 0.805, 18.864], [2.118, 7.606, 18.862], [7.958, 0.695, 16.639], [1.864, 9.382, 17.05], [0.996, 1.071, 17.495], [2.198, 1.727, 13.231], [10.019, 9.482, 22.112], [6.079, 4.314, 16.279], [0.669, 7.73, 22.532], [0.663, 0.734, 22.534], [4.769, 2.483, 22.112], [6.418, 7.735, 10.908], [0.667, 4.23, 22.533], [7.757, 4.185, 18.792], [3.476, 7.733, 22.475], [3.48, 9.31, 18.37], [10.018, 2.483, 22.11], [3.58, 5.94, 18.391], [6.795, 8.94, 16.78], [6.143, 0.355, 15.999], [6.243, 9.481, 20.713], [8.766, 5.984, 20.524], [4.011, 5.362, 14.229], [1.046, 4.353, 17.704], [9.03, 8.501, 11.426], [8.878, 3.63, 14.68], [7.009, 6.22, 16.946], [1.51, 9.588, 15.228], [5.097, 8.642, 15.171], [2.529, 2.592, 16.857], [4.778, 4.363, 17.977], [1.022, 0.771, 15.527], [2.922, 9.683, 14.28]]}, "structure_after_r2SCAN": {"cell_angstrom": [10.5, 10.5, 28.0], "elements": "Si Si O O Si O O Si O Si Si Si O O O O Si Si O O O O Si O O O O O Si O Si O O O O O Si O Si O Si O O O O O O O O O Si O Si Si Si Si O Si O O O O O Si Si O O O O O O Si O O O O O O Hf O O O O O Hf O O Hf O Hf O O Hf O O O Hf Hf O Hf Hf O O Hf O O O O Hf Hf O Hf Hf Hf O O O O Hf O O O O O O O Hf O Hf Hf O O Hf O O O O Hf Hf Hf O Hf O O Ti Al O Ti O Al O O O O O", "tags": "10011110111001011101001010100101101010011100011111101000111000010011101011221221211222222111112112122221121222212121111222111111212221212121112211111111111", "positions_angstrom": [[7.728, 5.952, 13.962], [10.06, 7.42, 6.562], [2.42, 7.739, 7.7], [3.757, 8.002, 10.001], [1.027, 0.995, 12.128], [0.704, 3.526, 9.694], [6.485, 4.722, 10.693], [6.4, 3.985, 7.108], [7.213, 0.921, 11.342], [3.599, 8.35, 13.85], [5.824, 7.251, 15.813], [7.18, 6.887, 6.256], [9.618, 8.591, 7.614], [6.97, 4.554, 14.351], [2.889, 2.609, 8.624], [0.574, 9.308, 9.944], [10.268, 3.548, 11.005], [7.808, 4.702, 9.802], [6.654, 5.325, 6.166], [0.02, 4.795, 11.977], [2.307, 5.9, 5.905], [6.117, 7.909, 5.525], [5.235, 4.099, 11.439], [0.992, 3.598, 7.099], [4.097, 4.039, 10.302], [8.722, 7.001, 5.696], [0.779, 7.534, 11.994], [6.251, 1.048, 8.672], [8.091, 9.01, 7.979], [4.718, 5.183, 12.535], [3.432, 8.661, 8.551], [1.986, 0.756, 10.839], [5.61, 2.734, 12.226], [0.709, 1.144, 8.546], [9.257, 5.453, 14.394], [4.889, 4.062, 7.678], [7.88, 7.205, 11.108], [2.571, 5.163, 8.379], [4.986, 8.916, 6.15], [4.418, 8.498, 12.482], [1.505, 0.059, 9.454], [0.241, 10.081, 12.431], [0.806, 8.001, 5.658], [0.138, 6.085, 7.323], [6.625, 2.439, 6.527], [7.938, 6.286, 12.426], [4.008, 7.24, 17.753], [8.758, 3.585, 10.441], [4.152, -0.1, 17.337], [8.388, 6.222, 9.91], [4.963, 8.488, 10.984], [2.778, 10.134, 8.543], [0.007, 8.812, 11.398], [1.266, 2.675, 8.433], [3.678, 4.028, 8.745], [6.469, 0.862, 7.048], [1.982, 4.597, 13.688], [6.716, 1.633, 12.746], [0.079, 3.365, 15.34], [7.447, 4.266, 8.308], [7.717, 10.283, 6.991], [4.834, 8.659, 7.756], [3.55, 8.438, 5.464], [6.659, 0.186, 10.0], [1.484, 5.181, 7.153], [7.299, 7.582, 7.741], [-0.057, 2.143, 11.799], [7.759, 9.605, 9.445], [2.801, 6.908, 13.827], [5.354, 0.035, 6.123], [5.293, 9.985, 10.49], [2.321, 7.546, 6.086], [4.741, 5.928, 15.442], [8.064, 2.346, 13.418], [2.879, 3.8, 22.187], [5.324, 7.294, 22.235], [6.789, 0.342, 18.69], [5.644, 5.542, 20.422], [6.761, 0.294, 20.702], [9.803, 5.233, 17.386], [2.923, 5.539, 20.226], [1.687, 5.339, 16.514], [9.134, 7.653, 17.426], [8.178, 9.042, 20.226], [6.761, 3.794, 20.708], [8.132, 7.295, 22.183], [2.878, 0.295, 22.178], [1.512, 7.292, 20.704], [5.319, 0.29, 22.227], [1.979, 2.862, 14.707], [3.974, 3.573, 14.907], [9.396, 0.022, 18.205], [7.852, 9.144, 18.028], [0.327, 7.611, 14.855], [8.125, 0.296, 22.179], [5.307, 1.955, 16.672], [0.389, 7.006, 16.844], [9.426, 5.542, 21.812], [7.017, 7.362, 18.74], [1.512, 3.794, 20.709], [4.177, 9.04, 21.806], [5.643, 2.045, 20.42], [0.398, 9.043, 20.424], [0.631, 6.117, 13.33], [1.64, 3.888, 18.583], [5.323, 3.789, 22.238], [6.986, 7.202, 14.62], [8.171, 2.048, 20.226], [4.174, 5.541, 21.814], [1.509, 0.294, 20.707], [2.922, 2.05, 20.228], [8.001, 5.722, 18.144], [6.764, 7.292, 20.708], [3.588, 1.859, 17.961], [0.393, 5.542, 20.417], [-0.509, 2.423, 17.641], [6.051, 0.71, 13.921], [7.726, 3.083, 16.164], [8.028, 1.854, 17.941], [8.13, 3.8, 22.184], [2.925, 9.04, 20.222], [0.392, 2.043, 20.417], [1.966, 0.356, 18.589], [1.56, 7.185, 18.561], [7.62, 0.374, 16.418], [1.454, 8.956, 16.726], [0.457, 0.662, 17.216], [1.941, 1.535, 13.336], [9.424, 9.042, 21.813], [5.7, 3.99, 16.181], [0.074, 7.29, 22.234], [0.068, 0.294, 22.236], [4.174, 2.043, 21.813], [6.341, 7.651, 10.894], [0.072, 3.79, 22.234], [7.164, 3.792, 18.5], [2.881, 7.293, 22.176], [2.997, 8.904, 18.077], [9.423, 2.043, 21.811], [3.0, 5.498, 18.101], [6.38, 8.621, 16.645], [5.801, 0.062, 15.838], [5.648, 9.041, 20.414], [8.171, 5.544, 20.226], [3.744, 5.256, 14.014], [0.455, 3.906, 17.18], [8.938, 8.409, 11.35], [8.68, 3.474, 14.689], [6.579, 5.87, 16.746], [1.018, 9.28, 14.932], [4.708, 8.419, 15.064], [2.164, 2.068, 16.599], [4.266, 3.957, 17.739], [0.184, 0.248, 15.337], [2.52, 9.48, 14.116]]}, "run_times": ["melt and quench of 2 cells with the learned potential PET-MAD, 64 runs (155 atoms): 1,878 to 4,129 s each on 4 vCPUs (AMD EPYC, Intel Xeon).", "r²SCAN relaxation, 128 runs (155 atoms): 105 to 705 s each on 16 vCPUs (AMD EPYC, Intel Xeon).", "HSE06 single point, 4 runs (155 atoms): 358 to 824 s each on 16 vCPUs (AMD EPYC, Intel Xeon)."]}